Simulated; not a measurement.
{"title": "A matched pair for the selective deposition of Ru: Ru(EtCp)₂, with HexSH as the inhibitor, on TiN(100) and on Si₃N₄", "precursor": "Ru(EtCp)₂ [bis(ethylcyclopentadienyl)ruthenium]", "inhibitor": "HexSH [hexanethiol]", "co-reactant": "H₂ [hydrogen]", "series": ["Selective deposition: Ru(EtCp)₂ [bis(ethylcyclopentadienyl)ruthenium], after each inhibitor, on two surfaces. The first is bare TiN(100), and the second is amorphous Si₃N₄ with 4.3 NH₂ and 4.3 NH per nm²"], "method": "Plane-wave PAW DFT, on periodic slabs. Learned potentials quenched any glass and proposed the poses and paths, and r²SCAN+rVV10 refined the lowest, so it gives the structures, bond lengths and charges. The other functionals' energies are single points on those structures, with hybrids only where the slab has a gap. A lower pose or path may exist, and only a few sorts of first reaction were searched. On a layer those were up to three sorts at what is left of the surface, and one attack on the inhibitor.", "known_errors": "Such calculations failed our test of whether they predict a measured selectivity. A kinetic rule, which we fixed beforehand, turned their energies into a call of growth on one surface, on the other, or with no selectivity. It was right for 22 of 50 published cases (44%), where always saying “no selectivity” is right for 25. Of the 25 selective cases it got 6 and had 3 backwards, and it called 9 of the other 25 selective. Where all the functionals agreed it was right for 19 of 38. On 24 further cases it got 11, as does that same guess. This tests the slabs, the energies and that rule together, and says nothing of any one energy's accuracy. The simpler comparisons of rates that are given here weren't tested themselves, and neither they nor the methods' agreement should be read as a forecast of whether or where a film grows. Each surface is one small, ideal patch, which is taken to stay as it is. A rate is that of the most reactive site that was found, however scarce, so a face with few such sites can seem as reactive as one with many. Steps, grain boundaries, dirt, later reactions, the precursor's decomposition in the gas and the growth of nuclei are left out, so a ratio of first steps' rates isn't a film's selectivity. This method's transition states missed our check against measurements: r²SCAN+rVV10 put 18 of 19, mostly of small molecules on silicon and metals, lower against the gas than experiments do, and was off by 0.38 eV on average (76% of their mean size, or 3.7 decades in a rate at 250 °C), and rev-vdW-DF2 by 0.30 eV (59%). A second check judged r²SCAN+rVV10's mean errors by pass marks that we fixed beforehand. Its measurements are mostly of small molecules, and its desorptions mostly of weakly bound ones, near 200 K. The 55 free-energy barriers to desorption from metals were 22% off, mostly too high, which passes, but is no better than guessing one value for all (rev-vdW-DF2 was 30% off, mostly too low, and misses). Without Au and Ag r²SCAN+rVV10's error is 32%, which would miss. The 31 on bare oxides and graphite were 18% off, which passes (rev-vdW-DF2 was 29% off, and misses). The 20 prefactors of desorption were 1.5 decades off, mostly too high, which only just passes, but is no better than guessing one value for all. The 16 free-energy barriers to a first reaction on metals were 26% off, mostly too low, which misses (rev-vdW-DF2 was 26% off, mostly too low, and misses). The 14 free-energy barriers to a layer's decomposition on metals were 51% off, mostly too high, which misses, and is no better than guessing one value for all (rev-vdW-DF2 was 50% off, and misses). The worst was four times too high, in a perfect layer that left its fragments no free site, and 3 more layers gave no value. The 10 chances that a precursor reacts at a collision were 4.2 decades off, too high in 8, which misses, and is no better than guessing one value for all (rev-vdW-DF2 was 4.0 decades off, too high in 8, and misses). About half of those references are our estimates from the dose that saturates a face, whereas the calculation is for its best site. The 12 chances that H₂ or CH₄ reacts at a collision with a metal were 1.6 decades off, too high in 12, which passes (rev-vdW-DF2 was 1.0 decades off, too high in 10, and passes). The 43 full layers' densities were 27% off, which misses. On metals the outcome was right for 42 of 43 molecules that react on heating, and 18 of 27 that leave whole, which misses. Another 5 of its slowest cases hadn't ended. No rate was checked for a precursor of Mo, Ru or Hf, on a native oxide, or for any precursor on a layer. The Si₃N₄ slab isn't in its lowest form. The values here count from the slab as it was prepared, unless they say otherwise.", "definitions": "Energies are electronic ones, in eV, with no zero-point term. A binding energy, a top and a reaction energy count from the surface and the molecule apart, and are negative where they lie lower. A reaction's top is its highest saddle, or what stands in for one, and its products may lie higher still. Its barrier is that top above the whole molecule's bound state, as it's given. No barrier was searched between that state and the gas or a path's start, so the desorption barrier is taken as the binding's size. A reaction's values are those of the site where its path was followed, and its product may lie lower at another. A table of the fastest reaction's rates takes each method's own fastest at each temperature. But on a layer each reaction's way in from the gas was followed too, and gives the top where it's the harder step. A layer's loss counts from the intact layer, with any co-reactant apart. It's that of one of the better-held molecules, so a weaker one may go sooner, and the last ones later. A method that has no value for it is given r²SCAN+rVV10's in the fates. Those and the uptakes are a freshly dosed layer's, before any co-reactant. A star marks what is bound to the surface, and ·H a molecule or ligand that has taken up a hydrogen.", "rates": {"about": "Rates are by transition-state theory, from each named method's energies on r²SCAN+rVV10's structures, with a value for each temperature. The spread is the range of the methods' logarithms. rev-vdW-DF2 and optB88-vdW are close kin, so their agreement shows little. Gases are ideal, with their translation, rigid rotation, symmetry number and spin. Calculated vibrations are r²SCAN+rVV10's harmonic ones, of the whole molecule and of the surface's light atoms that it engages. A small imaginary one counts as real, and any under 50 cm⁻¹ is raised to that. Estimated vibrations come from a rule of ours, which turns a gas's rigid motions into soft vibrations and is fitted to calculated ones, so their prefactors are only typical ones. On 919 calculated states, most of them outside that fit, it misses the free energy's thermal part by 12% on average (about 13-fold in a rate at 280 °C), and by far more with bulky ligands, so it's shifted to match a like calculated state where there is one. For a bulky precursor that is bonded or reacting on an insulator's layer, that shift instead comes from fits of ours to how tightly its structure is held, made on about 4,000 calculated states. With each face left out in turn, they miss those states' thermal part by 5% on average (about threefold in a rate at 250 °C). They're less sure in the most crowded states, and at a top that is no saddle. On a conductor's layer the same fits are used, and are less sure, since they were made on insulators. They're corrected there by half of their mean miss on the clean face, for that precursor or else for others. Every site is taken to cover 0.2 nm², to match the calculated one, to ignore its neighbours and to trap each molecule that strikes it while it's empty. Desorption follows from that by detailed balance. “At once” marks a constant over kT/h, about 10¹³ s⁻¹, where this theory fails and no spread is given. A reaction's rate is how fast an unreacted site is converted for good, if that were its only reaction. A product can fall back until its by-product leaves, or until a further step uses it up, which is assumed to take a second. Only the time that a site spends unreacted is counted, so a rate can exceed that step's. A layer's group that leaves as a molecule counts as lost only once it's in the gas. An H atom that splits off an arriving molecule on a metal is assumed not to return. The rate includes the wait for a molecule, so it can't exceed the collisions, and methods that all reach that limit may still differ on the barrier. Tunnelling, other conformers and a weakly bound molecule's free gliding are left out, so the spread isn't the whole error. These are single steps on an ideal face, and not rates of growth.", "celsius": [150, 250, 350], "pressures_Pa": {"precursor": 10, "inhibitor": 100, "co-reactant": 100}}, "surfaces": {"TiN(100)": {"is": "bare TiN(100)", "work_function_eV": {"r²SCAN+rVV10": 2.79}}, "Si₃N₄": {"is": "amorphous Si₃N₄ with 4.3 NH₂ and 4.3 NH per nm²", "note": "This is one patch of 1.2 nm² of one glass, whose sites differ from each other and from other patches'. Its top has tetrahedra that share an edge, which may be unusually reactive.", "slab's_band_edges_from_the_vacuum_eV": {"r²SCAN+rVV10": {"highest_filled": -4.53, "lowest_empty": -0.76}, "HSE06-D3(BJ)": {"highest_filled": -5.15, "lowest_empty": -0.75}}}}, "precursor_on_the_clean_surfaces": {"TiN(100)": {"cell": "1.16 nm², 104 atoms before the gas, 3×3 k-points and 510 eV", "doubts": ["Some of these results are doubtful; see the notes after them."], "whole_molecule": {"held_by": "no bond or hydrogen bond, going by distances", "shortest_distances_Å": {"its C to the face's Ti": 2.78}, "bader_charge_of_the_bound_molecule_e": -0.08, "binding_energy_eV": {"r²SCAN+rVV10": -1.09, "rev-vdW-DF2": -0.86, "optB88-vdW": -1.1, "spread": "0.24 eV (22%)"}, "vibrations": "calculated", "desorption": {"log10_prefactor_per_second_at_250_C": 17.9, "log10_rate_constant_per_second": {"r²SCAN+rVV10": [5.9, 8.2, 9.8], "rev-vdW-DF2": [8.6, 10.4, 11.6], "optB88-vdW": [5.8, 8.2, 9.7], "spread": [2.8, 2.2, 1.9]}}}, "fastest_reaction_by_r²SCAN+rVV10_at_250_C": {"equation": "Ru(EtCp)₂ → C₁₄H₁₇Ru* + H*, by C–H scission, on the face's metal atoms", "doubts": ["Some of these results are doubtful; see the notes after them."], "sort": "scission of one of its C–H bonds on the face's metal atoms", "lengths_at_its_top_Å": {"C–H, parting": 2.07}, "bader_charge_of_the_gas's_atoms_at_its_end_e": -1.14, "reaction_energy_eV": {"r²SCAN+rVV10": -0.68, "rev-vdW-DF2": -0.2, "optB88-vdW": -0.58, "spread": "0.48 eV (71%)"}, "vibrations": "calculated", "log10_prefactor_per_second_at_250_C": 13.2, "notes_on_the_results": {"doubts": ["By r²SCAN+rVV10 at 250 °C its H could return within a second, so its rate holds only if that H is carried off.", "On its path the molecule comes near its periodic image, so the values include that contact.", "Its reaction energy is that of a lower form of the product, to which no way was calculated."]}}, "other_reactions": [{"equation": "Ru(EtCp)₂ → C₁₄H₁₇Ru* + H*, by C–H scission, with the H going to the face's N", "doubts": ["Some of these results are doubtful; see the notes after them."], "r²SCAN+rVV10": {"reaction_energy_eV": -0.38}, "notes_on_the_results": {"doubts": ["At 250 °C its product mostly falls back.", "On its path the molecule comes near its periodic image, so the values include that contact."]}}, {"equation": "Ru(EtCp)₂ → Ru(EtCp)* + EtCp*", "r²SCAN+rVV10": {"reaction_energy_eV": -1.98}}], "notes_on_the_results": {"doubts": ["The program warned of the electronic state or energy of the bound molecule (density in vacuum)."]}}, "Si₃N₄": {"cell": "1.16 nm², 105 atoms before the gas, 1×1 k-points and 510 eV", "doubts": ["Some of these results are doubtful; see the notes after them."], "whole_molecule": {"held_by": "no bond or hydrogen bond, going by distances", "shortest_distances_Å": {"its H to the face's Si": 2.65}, "bader_charge_of_the_bound_molecule_e": -0.01, "binding_energy_eV": {"r²SCAN+rVV10": -0.91, "rev-vdW-DF2": -0.8, "optB88-vdW": -1.08, "HSE06-D3(BJ)": -1.05, "ωB97M-V": -1.04, "spread": "0.28 eV (31%)"}, "vibrations": "calculated", "desorption": {"log10_prefactor_per_second_at_250_C": 17.6, "log10_rate_constant_per_second": {"r²SCAN+rVV10": [8.0, 9.8, 11.0], "rev-vdW-DF2": [9.3, 10.9, 12.0], "optB88-vdW": [6.0, 8.2, 9.7], "HSE06-D3(BJ)": [6.3, 8.5, 9.9], "ωB97M-V": [6.5, 8.6, 10.0], "spread": [3.3, 2.7, 2.3]}}}, "fastest_reaction_by_r²SCAN+rVV10_at_250_C": {"equation": "N–H* + Ru(EtCp)₂ → N–Ru(EtCp)* + EtCpH", "doubts": ["Some of these results are doubtful; see the notes after them."], "sort": "exchange of its EtCp with the face's N–H", "lengths_at_its_top_Å": {"N–H, parting": 1.43, "H–C, forming": 1.29, "Ru–N, forming": 2.11}, "reaction_energy_with_the_by_product_in_the_gas_eV": {"r²SCAN+rVV10": 1.74, "rev-vdW-DF2": 1.67, "optB88-vdW": 1.47, "HSE06-D3(BJ)": 1.69, "ωB97M-V": 1.82, "spread": "0.35 eV (20%)"}, "desorption_barrier_of_the_by_product_eV": {"r²SCAN+rVV10": 0.66, "rev-vdW-DF2": 0.56, "optB88-vdW": 0.74, "HSE06-D3(BJ)": 0.54, "ωB97M-V": 0.48, "spread": "0.26 eV (39%)"}, "vibrations": "calculated", "log10_prefactor_per_second_at_250_C": 12.3, "notes_on_the_results": {"doubts": ["A stretch of its way has no located saddle, and a higher one may lie there.", "A path with a saddle 0.18 eV lower was passed over, for its poorer product or its other stages."]}}, "notes_on_the_results": {"doubts": ["The bound molecule comes within 2.7 Å of its periodic image, so its energy includes that contact."]}}}, "inhibitor_on_the_clean_surfaces": {"TiN(100)": {"cell": "1.16 nm², 104 atoms before the gas, 3×3 k-points and 510 eV", "doubts": ["Some of these results are doubtful; see the notes after them."], "whole_molecule": {"held_by": "1 bond between its S and the face's Ti", "shortest_distances_Å": {"its S to the face's Ti": 2.69}, "bader_charge_of_the_bound_molecule_e": -0.07, "binding_energy_eV": {"r²SCAN+rVV10": -1.31, "rev-vdW-DF2": -1.12, "optB88-vdW": -1.32, "spread": "0.20 eV (15%)"}, "vibrations": "calculated", "desorption": {"log10_prefactor_per_second_at_250_C": 18.5, "log10_rate_constant_per_second": {"r²SCAN+rVV10": [3.9, 6.7, 8.6], "rev-vdW-DF2": [6.1, 8.5, 10.1], "optB88-vdW": [3.8, 6.6, 8.5], "spread": [2.3, 1.9, 1.6]}}}, "fastest_reaction_by_r²SCAN+rVV10_at_250_C": {"equation": "HexSH → C₆H₁₃S* + H*, by S–H scission, with the H going to the face's N", "doubts": ["Some of these results are doubtful; see the notes after them."], "sort": "scission of its S–H bond at the face's N", "lengths_at_its_top_Å": {"S–H, parting": 1.56, "H–N, forming": 1.45}, "bader_charge_of_the_gas's_atoms_at_its_end_e": -0.29, "vibrations": "calculated", "log10_prefactor_per_second_at_250_C": 12.8, "notes_on_the_results": {"doubts": ["By r²SCAN+rVV10 at 250 °C its H could return within a second, so its rate holds only if that H is carried off."]}}, "other_reactions": [{"equation": "HexSH → C₆H₁₃S* + H*, by S–H scission, on the face's metal atoms", "doubts": ["Some of these results are doubtful; see the notes after them."], "notes_on_the_results": {"doubts": ["On its path the molecule comes near its periodic image, so the values include that contact.", "Its reaction energy is that of a lower form of the product, to which no way was calculated."]}}, {"equation": "HexSH → SH* + C₆H₁₃*", "doubts": ["Some of these results are doubtful; see the notes after them."], "notes_on_the_results": {"doubts": ["On its path the molecule comes near its periodic image, so the values include that contact."]}}], "notes_on_the_results": {"doubts": ["The bound molecule comes within 2.3 Å of its periodic image, so its energy includes that contact."]}}, "Si₃N₄": {"cell": "1.16 nm², 105 atoms before the gas, 1×1 k-points and 510 eV", "whole_molecule": {"held_by": "1 hydrogen bond between its H and the face's N and 1 hydrogen bond between its S and the face's H", "shortest_distances_Å": {"its H to the face's N": 2.12, "its S to the face's H": 2.48}, "bader_charge_of_the_bound_molecule_e": -0.03, "binding_energy_eV": {"r²SCAN+rVV10": -0.86, "rev-vdW-DF2": -0.8, "optB88-vdW": -1.03, "HSE06-D3(BJ)": -1.02, "ωB97M-V": -0.9, "spread": "0.23 eV (27%)"}, "vibrations": "calculated", "desorption": {"log10_prefactor_per_second_at_250_C": 17.9, "log10_rate_constant_per_second": {"r²SCAN+rVV10": [8.8, 10.5, 11.7], "rev-vdW-DF2": [9.4, 11.1, 12.1], "optB88-vdW": [6.8, 8.9, 10.3], "HSE06-D3(BJ)": [6.9, 9.0, 10.4], "ωB97M-V": [8.2, 10.1, 11.3], "spread": [2.6, 2.2, 1.8]}}}, "fastest_reaction_by_r²SCAN+rVV10_at_250_C": {"equation": "NH₂* + HexSH → C₆H₁₃S* + NH₃", "sort": "condensation of its S–H with the face's N–H group", "lengths_at_its_top_Å": {"S–H, parting": 2.35, "H–N, forming": 1.02, "Si–S, forming": 2.83}, "reaction_energy_with_the_by_product_in_the_gas_eV": {"r²SCAN+rVV10": -0.37, "rev-vdW-DF2": -0.38, "optB88-vdW": -0.53, "HSE06-D3(BJ)": -0.55, "ωB97M-V": -0.42, "spread": "0.18 eV (49%)"}, "desorption_barrier_of_the_by_product_eV": {"r²SCAN+rVV10": 0.55, "rev-vdW-DF2": 0.52, "optB88-vdW": 0.58, "HSE06-D3(BJ)": 0.56, "ωB97M-V": 0.54, "spread": "0.06 eV (11%)"}, "vibrations": "calculated", "log10_prefactor_per_second_at_250_C": 11.5}, "other_reactions": [{"equation": "HexSH → C₆H₁₃S* + H*, by S–H scission, opening one of the face's Si–N bonds", "notes_on_the_results": {"doubts": ["At 250 °C its product mostly falls back."]}}]}}, "inhibitor_layers": {"TiN(100)": {"form": "a layer of C₆H₁₃S from HexSH, held by S–Ti bonds (HexSH → C₆H₁₃S* + ½ H₂)", "doubts": ["Some of these results are doubtful; see the notes after them."], "molecules_in_the_cell": 10, "molecules_per_nm2": 5.6, "height_Å": 9.9, "bonds_to_the_face": {"S–Ti": {"for_each_molecule": 2.0, "mean_Å": 2.61}}, "share_of_the_face_hidden_from_above": 1.0, "widest_opening_from_above_Å": 0.0, "widest_opening_with_one_missing_Å": 1.3, "energy_of_adding_the_first_eV": {"r²SCAN+rVV10": -1.79, "rev-vdW-DF2": -1.51, "optB88-vdW": -1.72, "spread": "0.28 eV (16%)"}, "loss_by_heat": {"equation": "2 C₆H₁₃S* → C₁₂H₂₆S* + S*", "doubts": ["Some of these results are doubtful; see the notes after them."], "reaction_energy_eV": {"r²SCAN+rVV10": 1.03, "rev-vdW-DF2": 1.02, "optB88-vdW": 0.97, "spread": "0.06 eV (6%)"}, "vibrations": "calculated and estimated", "log10_rate_of_crossing_its_top_per_molecule_per_second": {"r²SCAN+rVV10": [-11.3, -6.6, -3.3], "rev-vdW-DF2": [-10.1, -5.6, -2.5], "optB88-vdW": [-9.2, -4.8, -1.9], "spread": [2.1, 1.8, 1.4]}, "notes_on_the_results": {"doubts": ["By r²SCAN+rVV10 at 250 °C its product mostly falls back, so its rate of crossing is an upper limit on its decomposing by this path.", "A stretch of its way has no located saddle, and a higher one may lie there.", "Bonds other than its own changed too, and the energies include that.", "In 2 C₆H₁₃S* → C₁₂H₂₆S* + S* nothing was followed to the gas. Its products lie where the path ended, which may be far above their lowest places. So the molecule may decompose nearly as fast as it crosses that top."]}}, "loss_by_H₂": {"equation": "C₆H₁₃S* + H₂ → HexSH + H* (one of its paths)", "doubts": ["Some of these results are doubtful; see the notes after them."], "note": "In r²SCAN+rVV10 its top is crossed far faster than this, and the rate is set by the escape of what leaves.", "reaction_energy_with_the_by_product_adsorbed_eV": {"r²SCAN+rVV10": 0.99, "rev-vdW-DF2": 1.02, "optB88-vdW": 0.99, "spread": "0.03 eV (3%)"}, "reaction_energy_with_the_by_product_in_the_gas_eV": {"r²SCAN+rVV10": 2.23, "rev-vdW-DF2": 2.02, "optB88-vdW": 2.37, "spread": "0.35 eV (16%)"}, "vibrations": "calculated", "log10_rate_per_molecule_per_second": {"r²SCAN+rVV10": [-15.4, -10.4, -7.1], "rev-vdW-DF2": [-12.9, -8.6, -6.3], "optB88-vdW": [-17.0, -11.7, -8.1], "spread": [4.1, 3.1, 1.8]}, "notes_on_the_results": {"doubts": ["A stretch of its way has no located saddle, and a higher one may lie there.", "This is of H₂'s binding. No bound state of the whole molecule was found."]}}, "notes_on_the_results": {"doubts": ["The program warned of the cell with 11 molecules (density in vacuum)."]}}, "Si₃N₄": {"form": "a layer of C₆H₁₃S and H from HexSH, held by S–Si bonds, in which each molecule has opened one of the face's own bonds (HexSH → C₆H₁₃S* + H*)", "molecules_in_the_cell": 3, "molecules_per_nm2": 2.6, "height_Å": 6.6, "bonds_to_the_face": {"S–Si": {"for_each_molecule": 1.0, "mean_Å": 2.17}}, "share_of_the_face_hidden_from_above": 0.83, "widest_opening_from_above_Å": 3.3, "widest_opening_with_one_missing_Å": 3.1, "face's_protons_left_in_the_cell": {"N–H": 18}, "energy_of_adding_the_first_eV": {"r²SCAN+rVV10": -1.61, "rev-vdW-DF2": -1.46, "optB88-vdW": -1.68, "HSE06-D3(BJ)": -1.76, "ωB97M-V": -1.62, "spread": "0.30 eV (19%)"}, "notes_on_the_results": {"doubts": ["By r²SCAN+rVV10 this form wouldn't be taken up in 100 s at 100 Pa and then stay for a second, between 100 and 300 °C, so the layer may not form."]}}}, "precursor_on_a_full_layer": {"TiN(100)": {"cell": "1.78 nm², with 360 atoms in the slab and its layer, 2×2 k-points and a cutoff of 510 eV", "not_searched": ["The clean face's reaction Ru(EtCp)₂ → Ru(EtCp)* + EtCp* wasn't searched here.", "The clean face's reaction Ru(EtCp)₂ → C₁₄H₁₇Ru* + H*, by C–H scission, with the H going to the face's N wasn't searched here."], "whole_molecule": {"held_by": "no bond or hydrogen bond, going by distances", "shortest_distances_Å": {"its H to an inhibitor's H": 2.2}, "height_of_its_Ru_above_the_undisturbed_layer's_highest_heavy_atom_Å": 4.6, "bader_charge_of_the_bound_molecule_e": 0.0, "binding_energy_eV": {"r²SCAN+rVV10": -0.47, "rev-vdW-DF2": -0.43, "optB88-vdW": -0.66, "spread": "0.23 eV (49%)"}, "vibrations": "estimated", "desorption": {"log10_rate_constant_per_second": {"r²SCAN+rVV10": ["at once", "at once", "at once"], "rev-vdW-DF2": ["at once", "at once", "at once"], "optB88-vdW": [11.7, 13.0, "at once"]}}}}, "Si₃N₄": "It wasn't calculated, since this layer isn't shown to stay at any of these temperatures, by any of the methods."}, "precursor_on_a_layer_with_one_molecule_missing": {"TiN(100)": {"cell": "1.78 nm², with 340 atoms in the slab and its layer, 2×2 k-points and a cutoff of 510 eV", "not_searched": ["The clean face's reaction Ru(EtCp)₂ → Ru(EtCp)* + EtCp* wasn't searched here.", "The clean face's reaction Ru(EtCp)₂ → C₁₄H₁₇Ru* + H*, by C–H scission, with the H going to the face's N wasn't searched here."], "whole_molecule": {"held_by": "no bond or hydrogen bond, going by distances", "shortest_distances_Å": {"its H to an inhibitor's H": 2.28}, "height_of_its_Ru_above_the_undisturbed_layer's_highest_heavy_atom_Å": 2.1, "bader_charge_of_the_bound_molecule_e": 0.02, "binding_energy_eV": {"r²SCAN+rVV10": -0.71, "rev-vdW-DF2": -0.56, "optB88-vdW": -0.89, "spread": "0.33 eV (46%)"}, "vibrations": "estimated", "desorption": {"log10_prefactor_per_second_at_250_C": 18.2, "log10_rate_constant_per_second": {"r²SCAN+rVV10": [11.1, 12.5, "at once"], "rev-vdW-DF2": ["at once", "at once", "at once"], "optB88-vdW": [9.0, 10.8, 12.0]}}}}, "Si₃N₄": "It wasn't calculated, since this layer isn't shown to stay at any of these temperatures, by any of the methods."}, "comparison": {"about": "These are calculated steps on ideal slabs, and no forecast of whether or where a film grows, even where the methods agree. A rule that we built on such steps called 22 of 50 published cases of selective deposition rightly (44%), where always saying “no selectivity” gets 25. What follows comes from the same states as the rates above. The precursor's uptake is how often an empty site gains it for at least a second. Where the bound molecule stays that long, every collision is assumed to count, less any that a calculated saddle before that state turns back. Otherwise it's the collisions times the chance of its likeliest reaction that leaves its central atom there. It has a range where a product can fall back or carry that atom off, or where the whole molecule, if it ignored its neighbours, would fill most sites but leaves within a second, as the further step that uses that state up takes a second or no time. Where r²SCAN+rVV10 has a by-product leave within that second, its calculated exit is the further step, and gives no range. By our own criterion the inhibitor stays where a lone molecule takes the layer's form within 100 s at 100 Pa, and then can't return to the gas within a second. A form that loses an H to a metal, or an acidic one to a bare metallic nitride's N or a metal's adsorbed O (whose hop to the metal is assumed), stays instead unless it's over 0.2 eV uphill in free energy, with that H adsorbed or gone as H₂ at 0.1 Pa, and always where we lack the H's energy. The layer is then taken to be complete, unless heat removes one of its molecules, or takes one over the top of a scission on a metal (other than a β hydrogen's), within a second, which may only thin it, and the precursor then has no rate. Nor has it where a form that wouldn't last crosses such a top, or loses one of two fragments other than H, sooner than it returns to the gas. Otherwise, where no form stays the surface is taken to be clean, though a few molecules may still break there, and where only another form does, whose layer wasn't calculated, the precursor has no rate. A layer is full by our own cut-off on what a further molecule gains, and a missing molecule's site is as it was before the inhibitor came. Further bonds, cross-links and reactions of a molecule's leftover ligands are left out, and only a few sorts of loss were searched. A form that has given off a by-product is assumed not to return, though on a hydroxylated oxide it might, by taking a neighbouring OH's proton.", "the_inhibitor's_fate": {"TiN(100)": {"r²SCAN+rVV10": ["stays", "stays", "stays"], "rev-vdW-DF2": ["stays", "stays", "stays"], "optB88-vdW": ["stays", "stays", "stays"]}, "Si₃N₄": {"r²SCAN+rVV10": ["has no known fate (its layer's energies and a lone molecule's disagree)", "has no known fate (its layer's energies and a lone molecule's disagree)", "doesn't stay"], "rev-vdW-DF2": ["has no known fate (its layer's energies and a lone molecule's disagree)", "has no known fate (its layer's energies and a lone molecule's disagree)", "doesn't stay"], "optB88-vdW": ["has no known fate (its layer's energies and a lone molecule's disagree)", "has no known fate (its layer's energies and a lone molecule's disagree)", "stays in another form"], "HSE06-D3(BJ)": ["has no known fate (its layer's energies and a lone molecule's disagree)", "has no known fate (its layer's energies and a lone molecule's disagree)", "doesn't stay"], "ωB97M-V": ["doesn't stay by the paths that were found", "doesn't stay by the paths that were found", "doesn't stay"]}}, "log10_of_the_precursor's_uptake_on_TiN(100)_over_that_on_Si₃N₄": {"without the inhibitor": {"r²SCAN+rVV10": ["16.6 to 21.8", "13.5 to 17.7", "11.4 to 15.0"], "rev-vdW-DF2": ["14.8 to 18.7", "12.1 to 15.2", "10.2 to 12.9"], "optB88-vdW": ["14.2 to 17.1", "11.6 to 13.9", "9.8 to 11.8"], "spread": [4.7, 3.8, 3.2]}}, "at_250_C": {"the inhibitor": "By r²SCAN+rVV10, on TiN(100) the inhibitor stays, and on Si₃N₄ it has no known fate (its layer's energies and a lone molecule's disagree). On TiN(100) the layer's form lasts only if the H that it loses is carried off. On Si₃N₄ the inhibitor would react in about 10^3.7 s, so a longer dose or a slightly lower barrier would leave some of it. By ωB97M-V, on Si₃N₄ it doesn't stay by the paths that were found.", "without the inhibitor": "By r²SCAN+rVV10, on TiN(100) the precursor is taken up by reacting (Ru(EtCp)₂ → C₁₄H₁₇Ru* + H*, by C–H scission, on the face's metal atoms), at about 10^-3 s⁻¹, or at about 10^1 s⁻¹ if the product of another path (Ru(EtCp)₂ → C₁₄H₁₇Ru* + H*, by C–H scission, with the H going to the face's N), which can fall back, is used up at once. On TiN(100) that holds only if the H that it loses doesn't return. On Si₃N₄ the precursor is taken up by reacting (N–H* + Ru(EtCp)₂ → N–Ru(EtCp)* + EtCpH), at under 10^-10 s⁻¹. On Si₃N₄ part of that reaction's way has no calculated top, so the rate may be too high. On Si₃N₄ that reaction may have an easier way than the one that is given, so the rate may be too low. Its calculated uptake is at least tenfold faster on TiN(100) by all 3 methods."}}, "run_times": {"about": "Measured hours of all the calculations that this pair draws on, most of which other records share. A card is a GPU.", "programs": ["dft", "dft", "PET-MAD-S 1.6.0", "dft-python", "simple-dftd3 1.7"], "r²SCAN+rVV10": {"core_hours": 3271.44, "card_hours": 0.33}, "rev-vdW-DF2": {"core_hours": 288.42}, "optB88-vdW": {"core_hours": 276.81}, "HSE06-D3(BJ)": {"core_hours": 1.63, "card_hours": 0.09}, "ωB97M-V": {"core_hours": 3.22, "card_hours": 0.16}, "searches, and other runs": {"core_hours": 1416.52, "card_hours": 0.29}}}